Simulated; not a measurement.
{"formula": "K2IF7", "space_group": "C2/c", "property": "relaxed structure and formation energy", "method": {"name": "r²SCAN", "program": "dft", "known_error": "On oxides and halides in our tests, it missed measured formation enthalpies by 0.07 eV per atom and volumes by 1% on average. Its competing phases and elements may have used any of our builds. Put on one zero, their energies agreed within 0.13 meV per atom in nine of ten, but about one magnetic run in fifty ended in another state."}, "notes": ["The values with spin–orbit coupling rest on a further run, with no atom moved. All the others leave it out.", "The hull is built from a list of measured and predicted phases of these elements, in the same method. Most of those were relaxed by a learned potential and then loosely by DFT, which in a few left the potential's cell as it was.", "A label such as F1 counts that element's sites, in the structure's order.", "The formation energy is relative to bcc K, solid I₂ and F₂ molecules.", "Our list of phases has no other structure of this formula, so none was compared.", "The gap of a halide in r²SCAN is typically 25 to 35% too narrow, by our tests.", "With spin–orbit coupling a gap in r²SCAN is usually too narrow, so it needn't be nearer the real one than the gap without."], "caution": "Some of these results are doubtful; see the notes after them.", "structure": {"cell": {"a": 13.771, "b": 6.726, "c": 8.945, "beta": 128.82}, "sites": [["K", "8f", 0.1816, 0.0455, 0.2715], ["I", "4e", 0, 0.5728, 0.25], ["F", "4e", 0, 0.8726, 0.25], ["F", "8f", 0.0813, 0.3532, 0.025], ["F", "8f", 0.1151, 0.3209, 0.4054], ["F", "8f", 0.1636, 0.3551, 0.8081]], "relaxed_in": "r²SCAN", "before_relaxation": {"source": "a calculated one from the Alexandria database", "space_group": "C2/c", "cell": {"a": 13.961, "b": 7.029, "c": 9.73, "beta": 128.79}, "sites": [["K", "8f", 0.1897, 0.0767, 0.2852], ["I", "4e", 0, 0.6179, 0.25], ["F", "4e", 0, 0.9097, 0.25], ["F", "8f", 0.0972, 0.329, 0.0123], ["F", "8f", 0.1196, 0.3779, 0.3688], ["F", "8f", 0.1453, 0.3098, 0.7566]]}}, "values": {"formation_energy_eV_per_atom": -2.247, "energy_above_hull_meV_per_atom": 0, "cohesive_energy_eV_per_atom": 3.16, "band_gap_eV": 4.05, "gap_is_direct": false, "least_direct_gap_eV": 4.1, "density_g_per_cm3": 3.48, "volume_Å3_per_atom": 16.14, "magnetic_order": "none", "formation_energy_with_spin_orbit_eV_per_atom": -2.238, "band_gap_with_spin_orbit_eV": 3.89, "least_direct_gap_with_spin_orbit_eV": 3.93, "dimensions_of_bonding": 3, "is_polar": false, "nearest_neighbours_Å": {"I–F": 2.02, "K–F": 2.62}, "neighbours": {"K": "8 F at 2.62 to 3.21 Å [3 more F at 3.70 to 3.81 Å]", "I": "7 F (3 at 2.02, 2 at 2.03 and 2 at 2.13 Å)", "F1": "1 I at 2.02 Å and 2 K at 2.65 Å", "F2": "1 I at 2.02 Å and 2 K at 2.69 and 2.86 Å", "F3": "1 I at 2.13 Å and 2 K at 2.62 and 2.66 Å", "F4": "1 I at 2.03 Å and 3 K (1 at 2.72, 1 at 2.74 and 1 at 3.21 Å)"}, "shortest_distances_of_other_pairs_Å": {"K–K": 3.99}, "lowest_mixture_of_other_formulas": [{"formula": "K3IF8", "space_group": "P6_3mc", "share_of_atoms": 0.6, "formation_energy_eV_per_atom": -2.359, "structure_is_by_analogy": true}, {"formula": "KIF6", "space_group": "P1", "share_of_atoms": 0.4, "formation_energy_eV_per_atom": -2.042, "structure_is_by_analogy": true}], "energy_above_that_mixture_meV_per_atom": -16}, "notes_on_the_results": {"notes": ["DFT reaches this structure both by itself and after a learned potential has taken the relaxation's first steps. No distortion of lower symmetry was looked for, except any that an order of spins or orbitals brings, so the crystal may be unstable against one.", "The crystal's relaxation moved far from the starting structure.", "The relaxed crystal is itself among the listed phases, one built by analogy with a form of Cs₂IF₇.", "No moments survive from a start with parallel spins.", "The band gap is indirect, from Γ to the zone-boundary point k = (1, 0, 0). The least direct gap lies at the zone-boundary point k = (1, 0, 0). Here k is in the reciprocal axes of the conventional cell."]}, "run_times": {"relaxation_and_ground_state": ["The learned potential PET-MAD, first guess at the structure, which DFT may not use (20 atoms): 14 s on 4 vCPUs (AMD EPYC).", "r²SCAN single point, 2 runs (20 atoms): 6 s (24 k-points) and 23 s (36 k-points, spin-polarised) on 4 vCPUs.", "r²SCAN single point, 2 runs (20 atoms): 9 s (135 k-points) and 10 s (36 k-points, spin-polarised) on 16 vCPUs (Intel Xeon).", "r²SCAN relaxation, 3 runs (20 atoms): from 5 s (24 k-points, 2 steps) to 19 s (36 k-points, 8 steps) on 16 vCPUs (Intel Xeon), summing to 38 s.", "r²SCAN single point with band energies (20 atoms, 36 k-points, bands at 76 k-points): 13 s on 16 vCPUs (Intel Xeon).", "r²SCAN single point with band energies (20 atoms, 36 k-points, bands at 10 k-points): 9 s on 4 vCPUs (AMD EPYC).", "r²SCAN+SOC single point with band energies, 2 runs (20 atoms, 24 k-points): 12 s (bands at 12 k-points) and 16 s (with a search for the band edges over many further k-points) on 16 vCPUs.", "Together these used 30 vCPU-minutes."]}}